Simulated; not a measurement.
{"formula": "Tl2SrP2O6", "space_group": "C2/m", "property": "relaxed structure and formation energy", "method": {"name": "r²SCAN", "program": "our DFT code", "known_error": "On oxides and halides in our tests, it missed measured formation enthalpies by 0.07 eV per atom and volumes by 1% on average. Its competing phases and elements may have used any of our builds. Put on one zero, their energies agreed within 0.13 meV per atom in nine of ten, but about one magnetic run in fifty ended in another state."}, "notes": ["A learned potential took the relaxation's first steps, and DFT finished it. No distortion of lower symmetry was looked for, except any that an order of spins or orbitals brings, so the crystal may be unstable against one.", "The values with spin–orbit coupling rest on a further run, with no atom moved. All the others leave it out. In our tests on six compounds, our DFT code and VASP differed by 0.01 eV per atom on average in the coupling's effect on the formation energy.", "The hull is built from a list of measured and predicted phases of these elements, in the same method. Most of those were relaxed by a learned potential and then loosely by DFT, which in a few left the potential's cell as it was.", "Without spin–orbit coupling, which lowers free atoms of Tl, Pb, Bi and Po, the cohesive energy is too high.", "A label such as O1 counts that element's sites, in the structure's order.", "Our list of phases has no other structure of this formula, so none was compared.", "The gap in r²SCAN is typically 20 to 30% too narrow, by our tests.", "With spin–orbit coupling a gap in r²SCAN is usually too narrow, so it needn't be nearer the real one than the gap without."], "structure": {"cell": {"a": 10.418, "b": 6.002, "c": 6.947, "beta": 122.69}, "sites": [["Tl", "4i", 0.2169, 0, 0.6901], ["Sr", "2a", 0, 0, 0], ["P", "4i", 0.4551, 0, 0.3166], ["O", "4i", 0.281, 0, 0.1913], ["O", "8j", 0.0167, 0.2883, 0.2693]], "relaxed_in": "r²SCAN", "before_relaxation": {"source": "a calculated one from the Alexandria database", "space_group": "C2/m", "cell": {"a": 10.517, "b": 6.055, "c": 7.042, "beta": 122.06}, "sites": [["Tl", "4i", 0.2168, 0, 0.6838], ["Sr", "2a", 0, 0, 0], ["P", "4i", 0.4529, 0, 0.3172], ["O", "4i", 0.2803, 0, 0.2004], ["O", "8j", 0.0125, 0.2881, 0.2664]]}}, "values": {"formation_energy_eV_per_atom": -2.236, "energy_above_hull_meV_per_atom": 43, "cohesive_energy_eV_per_atom": 4.94, "band_gap_eV": 3.77, "gap_is_direct": false, "least_direct_gap_eV": 4.03, "density_g_per_cm3": 5.94, "volume_Å3_per_atom": 16.62, "magnetic_order": "none", "formation_energy_with_spin_orbit_eV_per_atom": -2.202, "band_gap_with_spin_orbit_eV": 3.5, "least_direct_gap_with_spin_orbit_eV": 3.75, "dimensions_of_bonding": 3, "is_polar": false, "nearest_neighbours_Å": {"P–O": 1.53, "Sr–O": 2.48, "Tl–O": 2.92}, "neighbours": {"Tl": "9 O at 2.92 to 3.17 Å [2 more O at 3.74 Å]", "Sr": "6 O at 2.48 Å [SrO₆ octahedron]", "P": "3 O (1 at 1.53 and 2 at 1.54 Å) and 1 P at 2.19 Å", "O1": "1 P at 1.53 Å, 1 Sr at 2.48 Å and 3 Tl (2 at 3.11 and 1 at 3.17 Å)", "O2": "1 P at 1.54 Å, 1 Sr at 2.48 Å and 3 Tl (1 at 2.92, 1 at 3.05 and 1 at 3.12 Å)"}, "shortest_distances_of_other_pairs_Å": {"Tl–P": 3.44, "Tl–Tl": 3.81, "Tl–Sr": 3.87}, "lowest_mixture_of_other_formulas": [{"formula": "Sr2P2O7", "space_group": "Pnma", "share_of_atoms": 0.5, "formation_energy_eV_per_atom": -3.023, "structure_is_from": "the Materials Project"}, {"formula": "Tl3PO4", "space_group": "P6_3", "share_of_atoms": 0.455, "formation_energy_eV_per_atom": -1.68, "structure_is_from": "the Materials Project"}, {"formula": "TlP2", "space_group": "P2_1/c", "share_of_atoms": 0.023, "formation_energy_eV_per_atom": -0.07, "structure_is_by_analogy": true}, {"formula": "TlP5", "space_group": "Pmc2_1", "share_of_atoms": 0.023, "formation_energy_eV_per_atom": -0.062, "structure_is_from": "the Materials Project"}], "energy_above_that_mixture_meV_per_atom": 43}, "notes_on_the_results": {"notes": ["Through its 9 O, Tl shares faces with 1 Tl and 1 Sr, edges with 4 Tl, 3 Sr and 3 P, and corners with 6 Tl and 3 P. Through its 6 O, Sr shares faces with 2 Tl, edges with 6 Tl, and corners with 6 P. Through its 3 O, P shares edges with 3 Tl, and corners with 3 Tl and 3 Sr.", "The formation energy is relative to hcp Tl, fcc Sr (ferromagnetic in r²SCAN, unlike the real metal; the moments lower that metal by about 8 meV per Sr atom), black P (measured enthalpies usually start from red P or else from white P, which lies higher) and O₂ molecules.", "No moments survive from a start with parallel spins.", "The band gap is indirect, from the zone-boundary point k = (0, 0, 0.5) to the zone-boundary point k = (1, 0, 0). The least direct gap lies at a point near k = (0.86, 0, 0.17). Here k is in the reciprocal axes of the conventional cell."]}, "run_times": {"relaxation_and_ground_state": ["The learned potential PET-MAD, first guess at the structure, which DFT may not use (11 atoms): 7 s on 4 vCPUs (Intel Xeon).", "Our DFT code, r²SCAN single point, 2 runs (11 atoms): 5 s (36 k-points) and 13 s (60 k-points, spin-polarised) on 4 vCPUs (Intel Xeon).", "Our DFT code, r²SCAN relaxation (11 atoms, 60 k-points, 8 steps): 15 s on 4 vCPUs (Intel Xeon).", "Our DFT code, r²SCAN relaxation (11 atoms, 6×6×6 k-mesh, 2 steps): 8 s on 16 vCPUs (Intel Xeon).", "Our DFT code, r²SCAN single point with band energies (11 atoms, 60 k-points, bands at 116 k-points): 10 s on 16 vCPUs (Intel Xeon).", "Our DFT code, r²SCAN single point with band energies, 2 runs (11 atoms, 60 k-points, bands at 22 k-points): 8 to 10 s each on 4 vCPUs (Intel Xeon).", "Our DFT code, r²SCAN+SOC single point with band energies, 2 runs (11 atoms, 36 k-points): 6 s (bands at 12 k-points) and 7 s (with a search for the band edges over many further k-points) on 16 vCPUs (Intel Xeon).", "Together these used 12 vCPU-minutes."]}}